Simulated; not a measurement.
{"formula": "Sc2Ge2O7", "space_group": "C2/m", "property": "phonon spectrum", "method": {"name": "harmonic phonons by finite displacements in r²SCAN", "program": "Our DFT code for the forces and phonopy 4.13 for the interpolation, with our own scripts for the force constants and sums", "known_error": "In our tests of r²SCAN, 11 of 136 crystals with a measured structure had an imaginary mode, and in 7 crystals whose lowest mode was at 20i to 73i cm⁻¹, VASP's lay within 9 cm⁻¹ of it."}, "notes": ["The force constants are from frozen waves at 9 distinct wavevectors, on a superlattice that is at least 13 Å across.", "The LO–TO splitting is from Born charges and ε∞ found by perturbation theory in our DFT code with r²SCAN.", "The optical frequencies at Γ are without the shift of the longitudinal modes.", "The zone's boundary is listed only where a wave doubles the cell.", "The dispersion's lines are in the reciprocal axes of the conventional cell, and run from Γ up to the wave that doubles the primitive cell. A point with * is interpolated, which is least sure for the lowest branches, and can make a real mode imaginary. At ζ = 0 the longitudinal modes have their shift for that direction.", "A negative frequency is an imaginary one.", "Wavevectors q are in the reciprocal axes of the conventional cell.", "The remaining notes are on the crystal's structure and ground state.", "The gap in r²SCAN is typically 20 to 30% too narrow, by our tests."], "caution": "Some of these results are doubtful; see the notes after them.", "values": {"has_imaginary_modes": true, "most_imaginary_frequency_cm-1": -44, "most_imaginary_at": "q = (1/2, 1/2, 1/2)", "highest_frequency_cm-1": 1078, "optical_frequencies_at_gamma_cm-1": [31, 32, 137, 180, 202, 207, 228, 235, 261, 294, 302, 321, 326, 341, 353, 373, 380, 395, 420, 433, 450, 501, 550, 705, 731, 747, 779, 783, 827, 1032], "highest_longitudinal_frequency_at_gamma_cm-1": 1077, "frequencies_at_zone_boundary_cm-1": {"q = (1/2, 1/2, 1/2)": [-44, 53, 88, 134, 145, 174, 176, 195, 205, 236, 240, 261, 282, 302, 303, 319, 338, 356, 391, 393, 404, 427, 478, 482, 502, 526, 720, 725, 733, 811, 818, 832, 1047], "q = (0, 0, 1/2)": [-42, 39, 110, 127, 140, 149, 197, 207, 232, 233, 249, 263, 265, 287, 311, 331, 351, 362, 366, 385, 402, 411, 444, 473, 503, 539, 727, 735, 783, 783, 807, 865, 1039], "q = (1, 0, 1/2)": [-23, 13, 98, 134, 154, 154, 163, 163, 195, 201, 240, 265, 273, 300, 303, 311, 346, 355, 403, 411, 426, 426, 463, 488, 488, 527, 717, 726, 733, 800, 823, 833, 1036], "q = (1, 0, 0)": [26, 92, 121, 140, 145, 154, 176, 193, 227, 228, 253, 264, 289, 302, 314, 315, 319, 369, 370, 383, 394, 426, 445, 454, 542, 552, 714, 724, 788, 794, 821, 844, 1039], "q = (1/2, 1/2, 0)": [37, 43, 76, 108, 129, 161, 180, 182, 217, 244, 265, 268, 282, 283, 316, 336, 350, 365, 369, 382, 386, 402, 455, 459, 534, 593, 712, 743, 780, 789, 815, 816, 1058]}, "dispersion_cm-1": {"(ζ, 0, 0)": {"ζ = 0": [0, 0, 0, 31, 64, 137, 180, 202, 207, 228, 235, 263, 294, 321, 326, 339, 341, 353, 373, 381, 395, 420, 450, 501, 550, 596, 731, 736, 774, 779, 783, 827, 1069], "ζ = 1/2*": [39, 43, 95, 113, 120, 146, 175, 199, 212, 223, 248, 263, 305, 314, 318, 333, 344, 355, 370, 387, 390, 403, 443, 466, 559, 576, 724, 727, 775, 792, 813, 817, 1061], "ζ = 1": [26, 92, 121, 140, 145, 154, 176, 193, 227, 228, 253, 264, 289, 302, 314, 315, 319, 369, 370, 383, 394, 426, 445, 454, 542, 552, 714, 724, 788, 794, 821, 844, 1039]}, "(0, ζ, 0)": {"ζ = 0": [0, 0, 0, 32, 57, 137, 180, 202, 207, 232, 235, 261, 294, 302, 321, 329, 341, 353, 380, 395, 420, 433, 450, 471, 501, 579, 705, 747, 779, 783, 827, 854, 1032], "ζ = 1/2*": [25, 72, 73, 82, 134, 150, 180, 205, 211, 246, 250, 256, 267, 287, 306, 328, 350, 357, 376, 383, 418, 441, 446, 449, 519, 571, 709, 738, 784, 787, 823, 849, 1035], "ζ = 1": [26, 92, 121, 140, 145, 154, 176, 193, 227, 228, 253, 264, 289, 302, 314, 315, 319, 369, 370, 383, 394, 426, 445, 454, 542, 552, 714, 724, 788, 794, 821, 844, 1039]}, "(0, 0, ζ)": {"ζ = 0": [0, 0, 0, 31, 38, 137, 189, 202, 207, 228, 235, 294, 302, 321, 326, 333, 341, 353, 373, 395, 401, 420, 442, 450, 501, 550, 731, 746, 779, 783, 827, 851, 1038], "ζ = 1/4*": [-29, 34, 73, 75, 134, 140, 177, 206, 218, 223, 255, 266, 294, 301, 306, 341, 348, 365, 376, 376, 411, 416, 440, 454, 502, 546, 730, 741, 779, 783, 817, 858, 1037], "ζ = 1/2": [-42, 39, 110, 127, 140, 149, 197, 207, 232, 233, 249, 263, 265, 287, 311, 331, 351, 362, 366, 385, 402, 411, 444, 473, 503, 539, 727, 735, 783, 783, 807, 865, 1039]}}, "density_of_states": {"bin_width_cm-1": 100, "percent_of_modes": [8, 15, 17, 20, 12, 6, 0, 11, 7, 0, 3], "percent_imaginary": 1.0}, "mean_frequency_cm-1": null, "zero_point_energy_meV_per_atom": null, "vibrational_entropy_J_per_K_mol_atoms": null, "isochoric_heat_capacity_J_per_K_mol_atoms": null}, "structure": {"cell": {"a": 6.567, "b": 8.7, "c": 4.921, "beta": 102.69}, "sites": [["Sc", "4g", 0, 0.3094, 0], ["Ge", "4i", 0.2368, 0, 0.4037], ["O", "2c", 0, 0, 0.5], ["O", "4i", 0.4128, 0, 0.7295], ["O", "8j", 0.2382, 0.1669, 0.2045]], "relaxed_in": "r²SCAN", "starting_structure": "a calculated one from the Open Quantum Materials Database"}, "ground_state": {"method": "r²SCAN", "program": "our DFT code", "energy_above_hull_meV_per_atom": 10, "magnetic_order": "none"}, "notes_on_the_results": {"notes": ["There are imaginary modes at 3 of the 9 wavevectors that were calculated. The lowest calculated mode is 44i cm⁻¹ at q = (1/2, 1/2, 1/2). It has 90% of its kinetic energy on O. O moves furthest. So the crystal would distort at 0 K, unless zero-point motion prevents it. Heat can make such a structure stable, which harmonic phonons can't show.", "The sums over the modes don't count as values, since they need every mode to be real. With every imaginary mode, which is 1.0% of all, taken as a real one of the same size, the sums over the zone give a mean frequency of 397 cm⁻¹, a zero-point energy of 73.9 meV per atom, and at 298 K an entropy of 19.6 and a heat capacity of 18.1 J/(K·mol of atoms). The lowest gap in the spectrum runs from 617 to 705 cm⁻¹.", "The remaining notes are on the crystal's structure and ground state.", "The crystal lies 10 meV per atom above another structure of this formula, one from the Materials Project in space group Fd-3m."]}, "run_times": {"this_property": ["Our DFT code, r²SCAN single point, 23 runs (11 atoms, 128 k-points): 13 to 48 s each on 4 vCPUs, summing to 14 min.", "Our DFT code, r²SCAN single point, 104 runs: from 8 s (22 atoms, 64 k-points) to 55 s (44 atoms, 32 k-points) on 16 vCPUs, summing to 37 min.", "Our DFT code, r²SCAN DFPT permittivity and Born charges with their ground state (11 atoms, 80 k-points, 128-point k-mesh for the field's response in a reduced basis): 1.7 min on 16 vCPUs (AMD EPYC).", "phonopy, phonon spectrum and thermal properties from given force constants (11 atoms): 4 s on 4 vCPUs (AMD EPYC).", "phonopy, phonon density of states from given force constants (11 atoms): 3 s on 4 vCPUs (AMD EPYC).", "phonopy, phonon dispersion from given force constants (11 atoms): 2 s on 4 vCPUs (AMD EPYC).", "Together these used 11 vCPU-hours."]}}